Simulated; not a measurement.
{"formula": "BaCN2", "space_group": "R-3m", "property": "spin–orbit splittings at the band edges", "method": {"name": "r²SCAN with spin–orbit coupling", "program": "dft", "known_error": "In our tests on 11 semiconductors with no atom heavier than tellurium, r²SCAN's split-off energies were typically 5% under the measured ones (in Carrier and Wei, arXiv:cond-mat/0403409), while its gaps are usually too narrow, and its spin splittings have had only one test against measurement (Sakano et al., arXiv:1205.3005)."}, "notes": ["The bands, and so the gap, were made self-consistent with spin–orbit coupling, with no atom moved.", "The crystal has an inversion, which with time reversal keeps every level twofold, so no band's spins are split.", "Coordinates of k are in the reciprocal axes of the conventional cell.", "The remaining notes are on the crystal's structure and ground state.", "The gap in r²SCAN is typically 20 to 30% too narrow, by our tests."], "values": {"r²SCAN_gap_without_the_coupling_eV": 3.19, "r²SCAN_gap_with_the_coupling_eV": 3.16, "valence_top_at": "zone-boundary point k = (0, 0, 1.5)", "conduction_bottom_at": "Γ", "valence_spin_splitting_meV": 0, "valence_spin_splitting_coefficient_α_eV_Å": 0, "conduction_spin_splitting_meV": 0, "conduction_spin_splitting_coefficient_α_eV_Å": 0}, "structure": {"cell": {"a": 4.304, "c": 15.31}, "sites": [["Ba", "3a", 0, 0, 0], ["C", "3b", 0, 0, 0.5], ["N", "6c", 0, 0, 0.4195]], "relaxed_in": "r²SCAN", "starting_structure": "a calculated one from the Materials Project"}, "ground_state": {"method": "r²SCAN", "program": "dft", "energy_above_hull_meV_per_atom": 10, "magnetic_order": "none"}, "notes_on_the_results": {"notes": ["Without the coupling, neither edge is a threefold level that lies clear of the other bands, so no split-off energy is given.", "The remaining notes are on the crystal's structure and ground state.", "The crystal lies 10 meV per atom above another structure of this formula, one from our own calculations in space group I4/mcm."]}, "run_times": {"this_property": ["r²SCAN+SOC single point with band energies (4 atoms, 128 k-points, with a search for the band edges over many further k-points): 9 s on 4 vCPUs (AMD EPYC)."]}}